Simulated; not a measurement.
{"formula": "Ti3Ni2In3", "space_group": "P-62m", "property": "magnetic moments under pressure", "method": {"name": "r²SCAN, from cells of slightly less and more volume with the shape and atoms relaxed, at 0 K", "program": "dft", "known_error": "In our tests of r²SCAN on three strongly magnetic metals, the net moment's fall with pressure was within 12% of the measured one in two of them, but three times too small in YFe₂, and in 29 crystals whose d ln m/d ln V was 1 or more, another meta-GGA found no magnetic order in half, and typically differed by a factor of two in the rest."}, "caution": "The crystal's structure or ground state is in some doubt; see the notes after the results.", "structure": {"cell": {"a": 7.125, "c": 3.041}, "sites": [["Ti", "3f", 0.4165, 0, 0], ["Ni", "2d", "1/3", "2/3", 0.5], ["In", "3g", 0.7584, 0, 0.5]], "relaxed_in": "r²SCAN", "starting_structure": "a calculated one from the Alexandria database"}, "values": {"log_moment_slope_with_log_volume": 2.27, "hydrostatic_bulk_modulus_GPa": 123}, "ground_state": {"method": "r²SCAN", "program": "dft", "energy_above_hull_meV_per_atom": 47, "magnetic_order": "ferromagnetic", "kind_of_order_is_decided_in_this_method": false}, "notes_on_the_results": {"notes": ["With 2% less and more volume (steps of 0.02 in ln V), and the shape and atoms relaxed, in the same magnetic order, the pressure changes by +2.57 and −2.34 GPa, which is a bulk modulus of 123 GPa. Each 1% of volume changes a by 0.32% and c by 0.35%.", "The integral of the spin density's size, which is 0.27 μB per atom, changes by −4.36% when squeezed and by +4.72% when stretched, so d ln m/d ln V is 2.27. The net moment changes by −0.081 and +0.087 μB per formula unit.", "The remaining notes are on the crystal's structure and ground state.", "The magnetic order is undecided, since the lowest states are too close to rank with confidence. DFT often gives a metal weak moments that the real one lacks, so this one's may not be real."]}, "run_times": {"this_property": ["r²SCAN relaxation in a fixed cell, 7 runs (8 atoms, 784 k-points, spin-polarised): from 11 s to 30 s (both of those: 2 steps) on 16 vCPUs, summing to 2.1 min."]}}